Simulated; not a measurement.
{"formula": "BaMg2Ni", "space_group": "Cmcm", "property": "relaxed structure and formation energy", "method": {"name": "r²SCAN", "program": "dft", "known_error": "On alloys and other crystals with few anions or none in our tests, it missed measured formation enthalpies by 0.05 eV per atom and volumes by 1.5% on average. Its competing phases and elements may have used any of our builds. Put on one zero, their energies agreed within 0.13 meV per atom in nine of ten, but about one magnetic run in fifty ended in another state."}, "notes": ["A learned potential took the relaxation's first steps, and DFT finished it. No distortion of lower symmetry was looked for, except any that an order of spins or orbitals brings, so the crystal may be unstable against one.", "The hull is built from a list of measured and predicted phases of these elements, in the same method. Most of those were relaxed by a learned potential and then loosely by DFT, which in a few left the potential's cell as it was.", "In our tests the cohesive energies of 22 transition metals missed by 0.4 eV per atom on average, and a compound carries its elements' errors in proportion.", "The states at the Fermi level are averaged over about 0.1 eV.", "Our list of phases has no other structure of this formula, so none was compared."], "values": {"formation_energy_eV_per_atom": -0.034, "energy_above_hull_meV_per_atom": 83, "cohesive_energy_eV_per_atom": 2.56, "band_gap_eV": 0.0, "states_at_fermi_level_per_eV_per_atom": 0.65, "unenhanced_sommerfeld_coefficient_mJ_per_K2_per_mol_of_atoms": 1.54, "density_g_per_cm3": 3.89, "volume_Å3_per_atom": 26.09, "magnetic_order": "none", "dimensions_of_bonding": 3, "is_polar": false, "nearest_neighbours_Å": {"Mg–Ni": 2.72, "Ba–Ni": 3.16}, "neighbours": {"Ba": "3 Ni (1 at 3.16 and 2 at 3.46 Å) and 10 Mg (2 at 3.55, 4 at 3.71 and 4 at 3.73 Å)", "Mg": "3 Ni (2 at 2.72 and 1 at 2.80 Å), 3 Mg (2 at 2.95 and 1 at 3.03 Å) and 5 Ba (1 at 3.55, 2 at 3.71 and 2 at 3.73 Å)", "Ni": "6 Mg (4 at 2.72 and 2 at 2.80 Å) and 3 Ba (1 at 3.16 and 2 at 3.46 Å)"}, "lowest_mixture_of_other_formulas": [{"formula": "BaMg2", "space_group": "P6_3/mmc", "share_of_atoms": 0.562, "formation_energy_eV_per_atom": -0.097, "structure_is_from": "the Materials Project"}, {"formula": "MgNi2", "space_group": "P6_3/mmc", "share_of_atoms": 0.375, "formation_energy_eV_per_atom": -0.167, "structure_is_from": "the Materials Project"}, {"formula": "Ba", "share_of_atoms": 0.062}], "energy_above_that_mixture_meV_per_atom": 83}, "structure": {"cell": {"a": 4.39, "b": 11.658, "c": 8.157}, "sites": [["Ba", "4c", 0, 0.0456, 0.25], ["Mg", "8f", 0, 0.3214, 0.0642], ["Ni", "4c", 0, 0.7746, 0.25]], "relaxed_in": "r²SCAN", "before_relaxation": {"source": "a calculated one from the Alexandria database", "space_group": "Cmcm", "cell": {"a": 4.368, "b": 11.713, "c": 8.211}, "sites": [["Ba", "4c", 0, 0.048, 0.25], ["Mg", "8f", 0, 0.3243, 0.0637], ["Ni", "4c", 0, 0.7718, 0.25]]}}, "notes_on_the_results": {"notes": ["The formation energy is relative to bcc Ba, hcp Mg and ferromagnetic fcc Ni.", "No lower state came from starting with parallel or opposed spins."]}, "run_times": {"relaxation_and_ground_state": ["The learned potential PET-OMat, first guess at the structure, which DFT may not use (8 atoms): 9 s on 4 vCPUs (AMD EPYC).", "r²SCAN single point, 8 runs (8 atoms): from 7 s (162 k-points, light settings) to 25 s (48 k-points, spin-polarised) on 4 vCPUs (Intel Xeon), summing to 2.2 min.", "r²SCAN single point, 4 runs (16 atoms, 96 k-points, spin-polarised, light settings): 10 to 14 s each on 16 vCPUs (AMD EPYC), summing to 51 s.", "r²SCAN relaxation (8 atoms, 240 k-points, 5 steps): 12 s on 16 vCPUs (AMD EPYC).", "r²SCAN single point with band energies (8 atoms, 240 k-points, bands at 172 k-points): 10 s on 16 vCPUs (AMD EPYC).", "Together these used 29 vCPU-minutes."]}}